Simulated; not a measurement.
{"formula": "CaO", "space_group": "P6_3/mmc", "property": "phonon spectrum", "method": {"name": "harmonic phonons by finite displacements in r²SCAN", "program": "The DFT code for the forces and phonopy 4.13 for the interpolation, with our own scripts for the force constants and sums", "known_error": "In our tests of r²SCAN on insulators without moments, the highest optical frequency at Γ, without any longitudinal shift, was typically 1.3% from the measured one (91 crystals) and the entropy at 298 K 1.2% (62), with nine in ten within about 6 and 4%, but one soft polar mode was 30% too low."}, "notes": ["The force constants are from frozen waves at 28 distinct wavevectors, on a superlattice that is at least 23 Å across.", "The LO–TO splitting is from Born charges and ε∞ found by perturbation theory with r²SCAN.", "The optical frequencies at Γ are without the shift of the longitudinal modes.", "The sums over the modes are given whether or not the crystal survives to each temperature, and leave out anharmonicity and thermal expansion.", "An instability between the calculated wavevectors could be missed, as could a weak one to a uniform strain.", "The Debye temperature is that of a Debye spectrum with the same mean frequency, and can lie far from the usual one, which rests on the sound waves.", "The dispersion's lines are in the reciprocal axes of the conventional cell, and run from Γ up to the wave that doubles the primitive cell. A point with * is interpolated, which is least sure for the lowest branches, and can make a real mode imaginary. At ζ = 0 the longitudinal modes have their shift for that direction.", "The remaining notes are on the crystal's structure and ground state.", "The gap in r²SCAN is typically 20 to 30% too narrow, by our tests."], "structure": {"cell": {"a": 3.981, "c": 4.77}, "sites": [["Ca", "2c", "1/3", "2/3", 0.25], ["O", "2d", "1/3", "2/3", 0.75]], "relaxed_in": "r²SCAN", "starting_structure": "a calculated one from the Alexandria database"}, "values": {"has_imaginary_modes": false, "highest_frequency_cm-1": 569, "optical_frequencies_at_gamma_cm-1": [204, 204, 287, 302, 378, 378, 378, 384, 384], "highest_longitudinal_frequency_at_gamma_cm-1": 569, "frequencies_at_zone_boundary_cm-1": {"M": [71, 181, 251, 254, 254, 294, 314, 339, 345, 369, 439, 463], "A": [146, 146, 146, 146, 244, 244, 382, 382, 382, 382, 481, 481], "L": [190, 190, 191, 191, 310, 310, 355, 355, 359, 359, 469, 469]}, "dispersion_cm-1": {"(ζ, 0, 0)": {"ζ = 0": [0, 0, 0, 204, 204, 287, 302, 378, 378, 378, 384, 569], "ζ = 1/8*": [26, 57, 80, 210, 221, 290, 298, 373, 375, 381, 383, 561], "ζ = 1/4*": [49, 111, 155, 227, 261, 286, 297, 361, 362, 378, 393, 538], "ζ = 3/8*": [65, 157, 220, 245, 266, 293, 308, 347, 352, 371, 410, 500], "ζ = 1/2": [71, 181, 251, 254, 254, 294, 314, 339, 345, 369, 439, 463]}, "(ζ, ζ, 0)": {"ζ = 0": [0, 0, 0, 204, 204, 287, 302, 378, 378, 378, 384, 569], "ζ = 1/6": [76, 127, 169, 244, 266, 281, 301, 357, 360, 373, 399, 527], "ζ = 1/4*": [120, 179, 226, 252, 281, 287, 314, 340, 342, 377, 415, 479], "ζ = 1/3": [145, 219, 219, 260, 260, 308, 326, 326, 336, 393, 433, 433], "ζ = 1/2": [71, 181, 251, 254, 254, 294, 314, 339, 345, 369, 439, 463]}, "(0, 0, ζ)": {"ζ = 0": [0, 0, 0, 204, 204, 302, 378, 378, 378, 384, 384, 554], "ζ = 1/8*": [41, 41, 73, 200, 200, 301, 378, 378, 384, 384, 387, 549], "ζ = 1/4*": [80, 80, 141, 189, 189, 293, 380, 380, 384, 384, 412, 534], "ζ = 3/8*": [115, 115, 171, 171, 199, 275, 381, 381, 383, 383, 446, 511], "ζ = 1/2": [146, 146, 146, 146, 244, 244, 382, 382, 382, 382, 481, 481]}}, "density_of_states": {"bin_width_cm-1": 40, "percent_of_modes": [0, 2, 3, 6, 10, 10, 8, 15, 16, 14, 3, 7, 4, 2, 0]}, "mean_frequency_cm-1": 301, "mean_frequency_by_element_cm-1": {"Ca": 245, "O": 358}, "debye_temperature_of_the_mean_frequency_K": 578, "widest_gap_cm-1": 0, "zero_point_energy_meV_per_atom": 56.1, "vibrational_free_energy_meV_per_atom": {"50 K": 56, "100 K": 55, "200 K": 46, "298 K": 30, "600 K": -60, "1000 K": -236}, "vibrational_entropy_J_per_K_mol_atoms": {"50 K": 0.7, "100 K": 3.8, "200 K": 12.4, "298 K": 20.0, "600 K": 35.8, "1000 K": 48.1}, "isochoric_heat_capacity_J_per_K_mol_atoms": {"50 K": 1.9, "100 K": 7.8, "200 K": 16.9, "298 K": 20.7, "600 K": 23.8, "1000 K": 24.5}, "isochoric_specific_heat_at_298_K_J_per_g_K": 0.738, "mean_on_site_force_constant_N_per_m": {"Ca": 162, "O": 130}, "rms_displacement_along_one_axis_at_298_K_Å": {"Ca": 0.08, "O": 0.087}, "rms_displacement_along_one_axis_at_0_K_Å": {"Ca": 0.046, "O": 0.058}, "rms_displacement_by_axis_at_298_K_Å": {"Ca": {"c": 0.071, "perpendicular to c": 0.084}, "O": {"c": 0.078, "perpendicular to c": 0.092}}}, "measured": ["Measured on CaO (lime, Fm-3m): Debye temperature 654 K (polycrystal, 298 K, from elastic constants, 98% dense).", "Measured on CaO (Fm-3m): Debye temperature 671 K (300 K, from elastic constants).", "Measured on CaO (rock salt, Fm-3m): Debye temperature 674.4 K (single crystal, 298 K, from elastic constants, Hill average from single-crystal constants).", "Measured on CaO (Fm-3m): heat capacity 42.8 J/(mol K).", "Measured on CaO (Fm-3m): heat capacity 10 cal/(mol K) (298 K).", "Measured on CaO (Fm-3m): heat capacity 42.12 J/(mol K) (298 K).", "Measured on CaO (Fm-3m): highest zone-centre phonon 311 cm⁻¹.", "Measured on CaO (Fm-3m): highest zone-centre phonon 295 cm⁻¹ (infrared dielectric response).", "Measured on CaO (Fm-3m): standard entropy 38.1 J/(mol K) (298.15 K).", "Measured on CaO (rock-salt, Fm-3m): standard entropy 40 J/(mol K), or 20 J/(K·mol of atoms) (298 K).", "Measured on CaO (Fm-3m): standard entropy 39.75 J/(mol K), or 19.88 J/(K·mol of atoms).", "Measured on CaO (NaCl type, Fm-3m): zone-centre LO phonon 587 cm⁻¹ (infrared reflection analysis).", "Measured on CaO (Fm-3m): zone-centre LO phonon 585 cm⁻¹.", "Measured on CaO (NaCl type, Fm-3m): zone-centre LO phonon 557 cm⁻¹."], "ground_state": {"method": "r²SCAN", "program": "dft", "energy_above_hull_meV_per_atom": 101, "magnetic_order": "none"}, "notes_on_the_results": {"notes": ["The zone's boundary is listed only where a wave doubles the cell. The softest mode there has 70% of its kinetic energy on Ca and 30% on O, and moves the atoms mostly perpendicular to c.", "The spectrum has no gap wider than 6 cm⁻¹.", "The remaining notes are on the crystal's structure and ground state.", "The crystal lies 101 meV per atom above another structure of this formula, a measured one (COD 9006712) in space group Fm-3m."]}, "run_times": {"this_property": ["r²SCAN single point, 30 runs: from 5 s (4 atoms, 6×6×6 k-mesh) to 19 s (12 atoms, 72 k-points) on 4 vCPUs (Intel Xeon), summing to 7.5 min.", "r²SCAN single point, 57 runs (24 atoms, 36 k-points): 5 to 28 s each on 16 vCPUs, summing to 11 min.", "r²SCAN DFPT permittivity and Born charges with their ground state (4 atoms, 180 k-points, further k-points of its own for the field's response): 9 s on 4 vCPUs (Intel Xeon).", "phonopy, phonon spectrum and thermal properties from given force constants (4 atoms): 2 s on 4 vCPUs (Intel Xeon).", "phonopy, phonon density of states from given force constants (4 atoms): 3 s on 4 vCPUs (Intel Xeon).", "phonopy, phonon dispersion from given force constants (4 atoms): 1 s on 4 vCPUs (Intel Xeon).", "Together these used 3.5 vCPU-hours."]}}